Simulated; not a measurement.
{"formula": "Sc3S2", "space_group": "R-3c", "property": "relaxed structure and formation energy", "method": {"name": "r²SCAN", "program": "dft", "known_error": "On compounds other than oxides and halides in our tests, it missed measured formation enthalpies by 0.06 eV per atom and volumes by 1.6% on average. Its competing phases and elements may have used one too. Put on one zero, their energies agreed within 0.13 meV per atom in nine of ten, but about one magnetic run in fifty ended in another state."}, "notes": ["A learned potential took the relaxation's first steps, and DFT finished it. No distortion of lower symmetry was looked for, except any that an order of spins or orbitals brings, so the crystal may be unstable against one.", "The hull is built from a list of measured and predicted phases of these elements, in the same method. Most of those were relaxed by a learned potential and then loosely by DFT, which in a few left the potential's cell as it was.", "In our tests the cohesive energies of 22 transition metals missed by 0.4 eV per atom on average, and a compound carries its elements' errors in proportion.", "The states at the Fermi level are averaged over about 0.1 eV.", "The formation energy is relative to hcp Sc (ferromagnetic in r²SCAN, unlike the real metal; the moments lower that metal by about 40 meV per Sc atom) and orthorhombic S₈."], "values": {"formation_energy_eV_per_atom": -1.601, "energy_above_hull_meV_per_atom": 97, "cohesive_energy_eV_per_atom": 5.2, "band_gap_eV": 0.0, "states_at_fermi_level_per_eV_per_atom": 0.73, "unenhanced_sommerfeld_coefficient_mJ_per_K2_per_mol_of_atoms": 1.73, "density_g_per_cm3": 3.32, "volume_Å3_per_atom": 19.91, "magnetic_order": "none", "dimensions_of_bonding": 3, "is_polar": false, "nearest_neighbours_Å": {"Sc–S": 2.51}, "neighbours": {"Sc": "4 S (2 at 2.51 and 2 at 2.57 Å) and 12 Sc at 3.50 to 3.65 Å", "S": "6 Sc (3 at 2.51 and 3 at 2.57 Å)"}, "lowest_mixture_of_other_formulas": [{"formula": "ScS", "space_group": "P6_3/mmc", "share_of_atoms": 0.8, "formation_energy_eV_per_atom": -2.123, "structure_is_by_analogy": true}, {"formula": "Sc", "share_of_atoms": 0.2}], "energy_above_that_mixture_meV_per_atom": 97}, "structure": {"cell": {"a": 6.229, "c": 17.771}, "sites": [["Sc", "18e", 0.3245, 0, 0.25], ["S", "12c", 0, 0, 0.1603]], "relaxed_in": "r²SCAN", "before_relaxation": {"source": "a calculated one from the Alexandria database", "space_group": "R-3c", "cell": {"a": 6.245, "c": 17.787}, "sites": [["Sc", "18e", 0.3238, 0, 0.25], ["S", "12c", 0, 0, 0.16]]}}, "notes_on_the_results": {"notes": ["Through its 4 S, Sc shares edges with 4 Sc, and corners with 12 Sc (Sc–S–Sc 91 to 175°).", "Another structure of this formula, one from Alexandria in space group R-3m, lies 88 meV per atom below the crystal. That structure has a formation energy of −1.689 eV per atom and 19.6 Å³ per atom, and is listed with 5 atoms in its primitive cell. On its own mesh of k-points, that structure's gap is zero in r²SCAN (a full calculation may find another magnetic order, and a gap that differs by about 1 eV).", "No lower state came from starting with parallel or opposed spins."]}, "run_times": {"relaxation_and_ground_state": ["The learned potential PET-MAD, first guess at the structure, which DFT may not use (10 atoms): 11 s on 4 vCPUs (AMD EPYC).", "r²SCAN single point, 8 runs (10 atoms): from 8 s (200 k-points, light settings) to 27 s (196 k-points, spin-polarised, light settings) on 4 vCPUs (AMD EPYC), summing to 2.0 min.", "r²SCAN single point, 4 runs (spin-polarised, light settings): from 11 s (20 atoms, 98 k-points) to 26 s (10 atoms, 196 k-points) on 16 vCPUs (AMD EPYC), summing to 67 s.", "r²SCAN relaxation (10 atoms, 6×6×6 k-mesh, 5 steps): 10 s on 16 vCPUs (AMD EPYC).", "r²SCAN single point with band energies (10 atoms, 245 k-points, bands at 162 k-points): 10 s on 16 vCPUs (AMD EPYC).", "Together these used 32 vCPU-minutes."]}}